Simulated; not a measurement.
{"formula": "LaPd2F8", "space_group": "C2/m", "property": "electronic permittivity and Born charges", "method": {"name": "HSE06 perturbation theory, with the ions held, on the structure from r²SCAN, in its magnetic order and averaged over that order's domains", "program": "dft", "known_error": "In our tests of HSE06 on 15 magnetic insulators, beside four in which it gave no value or didn't finish, the electronic permittivity was typically 6% from the measured one, and no crystal's mean error was much over 10%, except in two compounds of Eu, whose values were 20 and 51% too high, but no tested crystal had a moment on a 4d or 5d metal."}, "notes": ["The indices and the reflectance, at normal incidence, hold well below the gap and above the vibrations, and the polarisability is by Clausius and Mossotti's relation. A single permittivity is a mean over directions, and the single index and the reflectance follow from the mean electronic permittivity. The principal indices are listed lowest first, and the birefringence is their spread.", "Tensors have x along a and y in the plane of a and b, and a Born tensor is that of the atom at its site's listed position, with a row for each direction of the field. An element's sites are numbered in the structure's order.", "The remaining notes are on the crystal's structure and ground state.", "r²SCAN can choose the wrong magnetic order, or give one to a crystal that really has none."], "caution": "Some of these results are doubtful; see the notes after them.", "structure": {"cell": {"a": 7.958, "b": 7.82, "c": 5.714, "beta": 113.01}, "sites": [["La", "2a", 0, 0, 0], ["Pd", "4i", 0.4296, 0, 0.7474], ["F", "4i", 0.1893, 0, 0.7595], ["F", "4i", 0.3319, 0, 0.2836], ["F", "8j", 0.0721, 0.2519, 0.2595]], "relaxed_in": "r²SCAN", "starting_structure": "a calculated one from the Alexandria database"}, "values": {"electronic_permittivity": 3.11, "refractive_index": 1.76, "principal_refractive_indices": [1.673, 1.713, 1.894], "birefringence": 0.22, "reflectance_below_the_gap": 0.076, "electronic_polarisability_Å3_per_formula_unit": 16.1, "electronic_permittivity_tensor": [[2.88, 0, -0.24], [0, 2.93, 0], [-0.24, 0, 3.5]], "born_charges_e": [{"site": "La", "mean": 4.41, "tensor": [[4.91, 0, -0.06], [0, 5.35, 0], [0.41, 0, 2.95]]}, {"site": "Pd", "mean": 2.56, "tensor": [[2.82, 0, -0.35], [0, 2.88, 0], [-0.72, 0, 1.98]]}, {"site": "F1", "mean": -1.11, "tensor": [[-2.32, 0, 0.46], [0, -0.46, 0], [0, 0, -0.55]]}, {"site": "F2", "mean": -1.42, "tensor": [[-2.04, 0, -0.05], [0, -0.4, 0], [0.54, 0, -1.82]]}, {"site": "F3", "mean": -1.11, "tensor": [[-0.46, -0.01, -0.01], [0.03, -2.34, -0.43], [-0.02, 0.12, -0.54]]}]}, "ground_state": {"method": "r²SCAN", "program": "dft", "energy_above_hull_meV_per_atom": 49, "magnetic_order": "antiferromagnetic"}, "notes_on_the_results": {"notes": ["Where the gap without exact exchange is narrow or closed, as it is here, HSE06's electronic permittivity can be far off.", "The structure's stability wasn't tested in HSE06. In r²SCAN a vibration at Γ is imaginary, at 62i cm⁻¹.", "The remaining notes are on the crystal's structure and ground state.", "The crystal's relaxation moved far from the starting structure.", "Without a U, the gap in r²SCAN of a compound with moments on an open d shell can be several times too narrow."]}, "run_times": {"this_property": ["HSE06 single point (22 atoms, 30 k-points, spin-polarised): 68 s on 16 vCPUs (Intel Xeon).", "HSE06 DFPT permittivity and Born charges with their ground state (22 atoms, 30 k-points, further k-points of its own for the field's response, spin-polarised): 11 min on 32 vCPUs (Intel Xeon).", "Together these used 6.2 vCPU-hours."]}}